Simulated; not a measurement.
{"material": "amorphous Y₄₇Al₃₁Hf₂₂ oxide", "nominal_atomic_percent": {"Al": 11.88, "Hf": 8.43, "O": 61.69, "Y": 18.01}, "how_its_cells_were_made": "The learned potential PET-MAD-S 1.6 cooled 6 melts of about 100 atoms (starting temperature 4100 to 4500 K) at 90 to 99 K/ps, with its pressure corrected to DFT's, to 45% of their starting temperature, and then to 300 K in a few ps. VASP, in r²SCAN+rVV10 without spin, then relaxed each glass's atoms and volume at 0 K. Springs kept the hot anions from pairing. So fast a quench leaves more disorder than a real glass has, and the composition may really crystallise or unmix.", "cell": "Number 3 of 6. One cell's values scatter about the glass's.", "atoms_in_the_cell": {"Al": 12, "Hf": 8, "O": 61, "Y": 18}, "structure": {"method": "A learned potential's quench, last relaxed in r²SCAN+rVV10 by our DFT code.", "cubic_cell_side_angstrom": 10.865, "positions_angstrom": {"Al": [[5.8, 3.5, 2.89], [8.72, 6.39, 5.18], [10.69, 8.31, 0.28], [0.77, 0.28, 1.0], [8.73, 8.28, 2.79], [9.98, 3.19, 7.0], [7.14, 0.97, 8.81], [8.77, 3.42, 4.49], [1.01, 5.85, 1.37], [8.89, 5.33, 2.24], [3.71, 3.51, 8.82], [3.71, 8.41, 5.62]], "Hf": [[10.71, 0.43, 5.61], [8.48, 0.92, 2.75], [3.86, 3.49, 5.62], [0.16, 5.26, 9.05], [8.2, 7.64, 8.64], [1.79, 3.03, 0.08], [7.82, 9.64, 5.93], [3.38, 6.29, 8.49]], "O": [[0.58, 4.15, 7.45], [10.4, 6.66, 5.41], [9.34, 8.77, 10.1], [3.6, 2.4, 10.19], [0.64, 1.39, 10.36], [7.06, 0.35, 7.21], [3.43, 9.6, 4.18], [10.64, 5.29, 2.47], [6.75, 8.29, 10.05], [7.4, 1.32, 1.13], [2.1, 7.13, 2.08], [8.18, 8.0, 4.51], [0.92, 9.63, 10.67], [7.52, 5.94, 9.37], [5.06, 4.52, 4.19], [9.56, 2.6, 3.01], [9.93, 0.32, 1.54], [3.4, 5.14, 6.66], [8.66, 0.65, 9.62], [4.73, 2.21, 2.37], [1.64, 1.82, 1.78], [4.87, 7.48, 1.62], [6.89, 8.41, 7.22], [2.09, 7.65, 5.44], [4.58, 10.4, 1.52], [8.14, 4.42, 0.97], [2.41, 4.25, 4.34], [8.29, 3.07, 6.22], [3.32, 2.5, 7.43], [9.92, 6.75, 8.26], [8.07, 6.9, 1.91], [1.06, 10.33, 7.11], [9.31, 3.82, 8.65], [7.17, 2.64, 3.69], [5.46, 4.7, 1.64], [9.33, 9.4, 7.35], [5.97, 10.86, 9.73], [4.88, 4.87, 8.9], [1.83, 10.14, 2.08], [1.5, 6.61, 7.95], [5.7, 3.61, 6.47], [10.48, 3.59, 5.19], [0.04, 4.04, 10.76], [7.69, 5.98, 6.53], [6.36, 10.35, 4.74], [10.66, 9.45, 4.9], [1.44, 1.19, 4.7], [2.17, 4.5, 1.52], [8.78, 0.51, 4.84], [6.8, 2.57, 9.44], [2.32, 4.55, 9.44], [7.72, 9.68, 2.37], [8.38, 5.11, 3.97], [10.34, 1.49, 7.28], [3.72, 7.9, 9.7], [4.79, 7.39, 4.48], [10.33, 8.35, 2.05], [0.47, 6.7, 10.78], [4.24, 1.58, 5.04], [4.03, 9.78, 6.81], [4.42, 7.38, 7.14]], "Y": [[7.19, 4.25, 8.05], [0.78, 3.28, 3.25], [3.26, 0.71, 3.09], [1.26, 8.63, 3.56], [5.22, 9.08, 8.51], [2.87, 0.58, 6.5], [0.29, 8.18, 6.83], [3.87, 5.78, 2.72], [8.97, 2.79, 10.67], [5.53, 9.06, 3.16], [5.32, 1.53, 0.4], [1.27, 5.4, 5.85], [6.53, 6.19, 0.43], [10.58, 10.78, 8.92], [3.18, 8.74, 0.78], [6.49, 1.64, 5.56], [5.59, 6.0, 5.91], [7.73, 10.0, 0.16]]}}, "density": {"method": "The volume that VASP's r²SCAN+rVV10 gave after the learned potential's quench.", "known_error": "It was 4% from the measured density (root mean square) in 45 oxide glasses and dense films.", "g_per_cm3": 5.6}, "thermal_conductivity": {"method": "Calculated by the harmonic theory of Allen and Feldman, in r²SCAN+rVV10 without spin, by our plane-wave PAW DFT code. That relaxed the cell's atoms again at its volume, to 0.003 eV/Å, and found its force constants by perturbation theory, at 500 eV and Γ. They were interpolated to 4×4×4 wavevectors, with the long-ranged forces of the Born charges. A mode's diffusivity sums its couplings to the others by the heat flux, and we gave that sum's delta function a Gaussian's standard deviation of 1.2 meV, which is four spacings of the lower half of the modes. The modes have Bose–Einstein statistics, and the structure is frozen at every temperature. Anharmonicity, the long free paths of sound waves, any electrons' heat and a film's interfaces are left out.", "known_error": "It usually reads low, and it failed its check on films. For about 55 bulk oxide glasses at room temperature, it gave a median 0.8 of the measured value, and 0.65 to 1.1 for eight in ten. About a quarter of those were measured as diffusivities, which we multiplied by our own heat capacities. For 19 oxide and nitride films the median was 0.8 too, but that range was 0.5 to 1.6, and it predicted the changes between one laboratory's films no better than assuming none. In–Zn and In–Ga–Zn oxides read 0.45 to 0.75, and no oxide of Hf or Zr could be checked. Other temperatures are nearly unchecked, and the cold values can be much lower still, as Si₃N₄'s was at 100 K.", "at_300_k_w_per_m_k": 0.855, "along_x_y_and_z_at_300_k_w_per_m_k": [0.814, 0.898, 0.854], "by_temperature_w_per_m_k": {"100 K": 0.416, "150 K": 0.583, "200 K": 0.705, "250 K": 0.792, "300 K": 0.855, "400 K": 0.935, "500 K": 0.979, "600 K": 1.01}}, "dielectric_response": {"method": "Perturbation theory in r²SCAN+rVV10 by our DFT code, on a shifted 2×2×2 mesh, with the ions' part from the harmonic modes at Γ. One soft mode can dominate that part in a cell.", "known_error": "These weren't themselves checked against measurements. In 356 oxide cells both constants were a median 2% above those of a method in VASP, whose static constant erred by about 25% against measured oxides. That one was 1.6 to 1.8 times too high for five of nine films with much La or Zr, and only 0.4 to 0.6 of the four highest measured constants, those of Nb₂O₅, SrTa₂O₆, LaLuO₃ and a bismuth borate.", "electronic_dielectric_constant": 3.66, "static_dielectric_constant": 14.3, "mean_born_charges_e": {"Al": 2.79, "Hf": 4.67, "O": -2.26, "Y": 3.71}}, "run_times": ["r²SCAN+rVV10 relaxation, perturbation theory with a field and Allen–Feldman sums in our DFT code (99 atoms): 514 s on 16 vCPUs (AMD EPYC)."]}